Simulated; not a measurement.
{"formula": "C10H10Cl2N2S2Zn", "space_group": "C2/c", "property": "orbital make-up of the electronic states", "method": {"name": "r²SCAN+rVV10, with Löwdin's projections of the states", "program": "our DFT code", "known_error": "In our tests on 61 crystals, our DFT code and VASP agreed within 0.05 eV on a centre and 1 point on a share nine times in ten, but another choice of orbitals often changes a share by 10 to 60% of itself, and typically moves a centre by 0.1 eV, or by 0.3 for an early metal's d and 0.7 for a metal's p."}, "notes": ["Our DFT code projects the states on free atoms' orbitals, made orthogonal by Löwdin's method, and our own script averages over energy, so counts and shares are approximate.", "A shell's centre is the mean energy of the middle 80% of its filled states, over all its element's atoms, and its marks are the means around their 10% and 90% points. Its count includes its share of the bonds, so a formally empty shell has one too.", "In our tests against measurement (in arXiv:1505.05245 and arXiv:2007.11150), r²SCAN put the d states of Zn and Cd 1.6 to 3.2 eV too high.", "Energies are from the valence-band top, and states are counted down to −12 eV, or −17 for Zn 3d. A shell may have gaps between its marks, so its centre is a mean and needn't be a level. Weight in a distant band can pull a mark far out, and the centre too.", "The shares of the highest filled and the lowest empty state are means over any states that are degenerate with them. Those within 0.3 eV can differ, since a flatter band nearby can outweigh that state.", "The rest of the states lies in shells that aren't named, such as most elements' outer s, or in no orbital, as between the atoms. Most metals' empty p shells aren't projected on, so their neighbours' counts and shares take in part of that weight.", "The remaining notes are on the crystal's structure and ground state.", "In a crystal of molecules, the gap in r²SCAN+rVV10 was typically 35 to 45% narrower than by G₀W₀ in our tests."], "caution": "Some of these results are doubtful; see the notes after them.", "values": {"filled_shells": {"N 2p": {"electrons_per_atom": 3.6, "centre_eV": -7.21, "lower_mark_eV": -11.4, "upper_mark_eV": -2.5}, "H 1s": {"electrons_per_atom": 0.6, "centre_eV": -6.57, "lower_mark_eV": -10.8, "upper_mark_eV": -4.0}, "Zn 3d": {"electrons_per_atom": 10.0, "centre_eV": -5.64, "lower_mark_eV": -6.0, "upper_mark_eV": -4.5}, "C 2p": {"electrons_per_atom": 2.7, "centre_eV": -5.39, "lower_mark_eV": -10.0, "upper_mark_eV": -1.9}, "S 3p": {"electrons_per_atom": 4.5, "centre_eV": -1.94, "lower_mark_eV": -5.7, "upper_mark_eV": -0.2}, "Cl 3p": {"electrons_per_atom": 5.7, "centre_eV": -1.91, "lower_mark_eV": -3.9, "upper_mark_eV": -1.1}}, "shares_within_0.3_eV_of_the_valence_band_top_percent": {"S 3p": 64, "C 2p": 27, "N 2p": 4, "Cl 3p": 2, "Zn 3d": 1, "the rest": 1}, "shares_within_0.3_eV_of_the_conduction_band_bottom_percent": {"C 2p": 66, "N 2p": 19, "S 3p": 8, "the rest": 6}, "shares_of_the_highest_filled_state_percent": {"S 3p": 68, "C 2p": 27, "N 2p": 3, "Zn 3d": 1, "the rest": 1}, "shares_of_the_lowest_empty_state_percent": {"C 2p": 64, "N 2p": 20, "S 3p": 9, "the rest": 7}}, "structure": {"cell": {"a": 9.179, "b": 11.3, "c": 13.427, "beta": 111}, "sites": [["N", "8f", 0.1231, 0.1949, 0.3775], ["H", "8f", 0.0397, 0.1877, 0.049], ["H", "8f", 0.0603, 0.4092, 0.0442], ["H", "8f", 0.1134, 0.4704, 0.8863], ["H", "8f", 0.1256, 0.1036, 0.3764], ["H", "8f", 0.216, 0.0701, 0.6928], ["Zn", "4e", 0, 0.8015, 0.25], ["C", "8f", 0.0203, 0.368, 0.4243], ["C", "8f", 0.0272, 0.2469, 0.4204], ["C", "8f", 0.1159, 0.4338, 0.3841], ["C", "8f", 0.2125, 0.3785, 0.3399], ["C", "8f", 0.2164, 0.2548, 0.3355], ["S", "8f", 0.1753, 0.3289, 0.7192], ["Cl", "8f", 0.116, 0.0835, 0.8965]], "relaxed_in": "r²SCAN+rVV10", "starting_structure": "a measured one from the Crystallography Open Database"}, "ground_state": {"method": "r²SCAN+rVV10", "program": "our DFT code", "energy_above_hull_meV_per_atom": 202, "magnetic_order": "none"}, "notes_on_the_results": {"notes": ["What a shell has below the lowest energy that is counted, as in the 2s bands of N, O and F, is left out, so its count can be short. That limit may run through a band here, so the marks and centres of N 2p, H 1s and C 2p may depend on it.", "The remaining notes are on the crystal's structure and ground state.", "Its volume ends 6% smaller than in the measured structure from which it began. The calculation leaves out thermal and zero-point expansion."]}, "run_times": {"this_property": ["Our DFT code, r²SCAN+rVV10 single point with density of states (54 atoms, 48 k-points, 320-point k-mesh for the density of states): 1.7 min on 16 vCPUs (AMD EPYC)."]}}